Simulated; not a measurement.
{"formula": "MoSeS", "space_group": "P6_3mc", "property": "point defect", "of": {"defect": "Re on Mo's site"}, "method": {"name": "HSE06 supercell at one k-point, with the atoms held where r²SCAN+rVV10 left them after a search in PBEsol, and corrected for its size", "program": "VASP 6.6.1, with our DFT code for the band gap and the permittivities, and pydefect 0.10.1 for the correction", "known_error": "Twenty donors' levels were 0.13 eV from measured ones on average, but the eight deeper than 0.1 eV were 0.3 off and the worst 1.2."}, "notes": ["Charges from +3 to −1 were calculated, in a supercell of 54 atoms whose images lie 9.7 Å apart. There, at one mean-value k-point, away from Γ, VASP relaxed 16 defect structures with PBEsol, and then, with r²SCAN+rVV10, the best at each charge that the defect held. A relaxation stops, often at its first step in the second functional, once it is predicted to gain under 4 meV more in the first or 8 meV in the second, and that gain is counted. One that runs out of steps may have up to 50 meV left. The size correction (after Kumagai and Oba) uses a static permittivity of 6.4 to 15.8 by axis."], "caution": "Some of these results are doubtful; see the notes after them.", "values": {"stable_charges": null, "transition_levels": null}, "structure": {"cell": {"a": 3.238, "c": 12.733}, "sites": [["Mo", "2b", "1/3", "2/3", 0], ["Se", "2b", "1/3", "2/3", 0.367], ["S", "2b", "1/3", "2/3", 0.6195]], "relaxed_in": "r²SCAN+rVV10", "starting_structure": "a calculated one from the Open Quantum Materials Database"}, "ground_state": {"method": "r²SCAN+rVV10", "program": "our DFT code", "energy_above_hull_meV_per_atom": 6, "magnetic_order": "none"}, "notes_on_the_results": {"notes": ["VASP then ran HSE06 on four of the defect's structures and on the perfect cell, with the atoms held. Those are the states that were stable in r²SCAN or might become so, and the hybrid hasn't tested any other charge. The valence-band top is the perfect cell's highest level, moved by r²SCAN's step from its k-point to the true top, and the gap of 1.4 eV is HSE06's by our DFT code.", "Its levels in HSE06 aren't settled, since not every run finished soundly.", "Counting from the valence-band top, the study from r²SCAN+rVV10's energies, in the same gap, has (+1/0) at 0.96 eV; (0/−1) at 1.36 eV.", "These further numbers aren't settled. HSE06 has only a state at a charge of +1, and so no level.", "The remaining notes are on the crystal's structure and ground state.", "At its size, the gap in r²SCAN+rVV10 is typically 20 to 40% too narrow, by our tests, and can be under half the real one."]}, "run_times": {"this_property": ["Our DFT code, r²SCAN single point, 2 runs (6 atoms): 5 s (98 k-points) and 7 s (432 k-points) on 4 vCPUs (AMD EPYC).", "Our DFT code, r²SCAN single point with band energies, 4 runs (6 atoms): from 6 s (243 k-points, bands at 4 k-points) to 13 s (300 k-points, bands at 124 k-points) on 4 vCPUs (AMD EPYC), summing to 35 s.", "Our DFT code, HSE06 single point with band energies (6 atoms, 243 k-points, bands at 1 k-point): 30 s on 16 vCPUs (AMD EPYC).", "Our DFT code, HSE06 single point (6 atoms, 243 k-points): 23 s on 16 vCPUs (AMD EPYC).", "Our DFT code, r²SCAN DFPT Γ-point phonons, permittivity and Born charges with their ground state (6 atoms, 243 k-points, further k-points of its own for the field's response): 23 s on 16 vCPUs (AMD EPYC).", "pydefect, finite-size charge corrections, 21 runs: 2 to 6 s each on 4 vCPUs, summing to 53 s.", "Its runs, timed or not, include those on the perfect crystal, and the semilocal search for the defect's structures."]}}